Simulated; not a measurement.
{"property": "formation energy and charge levels of a defect in a 2D semiconductor or insulator", "host": "monolayer GaSe (GaSe type)", "formula": "GaSe", "defect": "Pb on a site of Ga", "symbol": "Pb_Ga", "series": ["Atoms on a site of Ga, in monolayer GaSe, with what is put in changing", "Monolayers with Pb on the site of a cation, with the host changing"], "method": "Plane-wave PAW DFT in our DFT code, on a free-standing monolayer that repeats only in its plane, with no symmetry and no vibrations. r²SCAN+rVV10 made 63 rough relaxations in a cell of 48 sites at one k-point, from different sites, remade bonds, random moves and net spins, and from the lowest neutral shapes among 120 relaxations in the learned potential PET-MAD and in another. r²SCAN+rVV10 relaxed the lowest few at each charge in the main cell of 144 sites at Γ, and HSE06, which has no dispersion here, relaxed the lowest few of those, and each charge's shape at the next. r²SCAN+rVV10 also tried HSE06's lowest. rev-vdW-DF2 relaxed only r²SCAN+rVV10's lowest, or failing that HSE06's. Each of these three functionals has its own lattice, which is held. Forces were brought under 0.025 eV/Å. The charges from −2 to +2 were tried. The screened hybrid is a single point on HSE06's structure. It is r²SCAN with a share of exact exchange that follows the sheet's calculated screening, from 13% at short range to 100% at long range. Spin–orbit coupling is only in the values that name it, which are single points with any moment along the normal. Each listed charge's lowest state in the main cell was tested by our DFT code's search for lower electronic states. A charged cell is corrected to a lone defect by our own form of the dielectric-slab correction (after Komsa and others, Phys. Rev. X 4, 031044), with r²SCAN+rVV10's static polarisabilities and the far atoms' potentials. The large cell has 256 sites.", "lab_check_and_known_error": "This kind missed its lab check for levels, sites and ionisation energies, and passed it for the type of doping. The levels were measured by tunnelling in Mo and W dichalcogenides on substrates, while these sheets are free, and are themselves uncertain by 0.1 to 0.35 eV. With spin–orbit shifts added, HSE06's one-electron levels missed 21 measured depths by 0.30 eV on average (14% of the gap, against a mark of 10%), mostly by being shallower, and ordered 87% of clearly different pairs rightly. Its charge transition levels missed 12 by 0.29 eV (15%), the screened hybrid's by 0.27 (14%), and both ordered only 55% rightly. HSE06 had the measured type of doping in 24 of 26 cases, and the site, shape or spin in 10 of 14, some of them measured on thicker crystals, and two hosts' ionisation energies missed by 3% on average. Before doubtful measurements were set aside those were 25 of 29, 10 of 15 and, for three hosts, 6%. No formation energy was checked against a measurement. In r²SCAN+rVV10, and mostly in Mo and W dichalcogenides, a cell about twice as large moved formation energies and levels by 0.02 eV on average (under 1% of the mean energy or gap), though a shallow carrier's can move by 0.2. In that functional VASP repeated 49 formation energies to 0.02 eV on average (0.7% of their mean size), and 99 levels to under 0.01 eV (0.3% of the gap). In 59 cases from across this kind, a search with three times the starts found an HSE06 state that was over 0.1 eV lower (4% of a typical gap) at 10 of 195 charges, by up to 0.85 eV, though at none in a Mo or W dichalcogenide.", "definitions": "A defect counts as named while its guests stay near their sites and no other atom leaves its own by most of a bond. Other defects of the same atoms, such as swaps, weren't searched in full. Charge transition levels are thermodynamic, between the lowest shapes and spins found at each charge, and include the weakly screened energy of charging a sheet in vacuum. Of the band gaps, only the screened hybrid's and G₀W₀'s have that energy too, so a level just beyond another method's edge (a negative depth) can be inside a free sheet's gap. The screened hybrid's depths can be a few tenths of an eV too large, as its gap is mostly wider than G₀W₀'s and lacks spin–orbit coupling. A substrate or a dielectric would narrow the gap, and make donors and acceptors shallower. A carrier spreads over the cell if its mean weight on the outer half of the atoms is over 60% of that on all. A charge that is only such a carrier isn't counted, and a method that doesn't hold a charge has no value for its levels. A defect that is positive at mid-gap acts as a donor, and one that is negative as an acceptor, while a neutral one may still be a deep trap. There two charges are given where a level lies within 0.1 eV, and a neutral defect's spread carrier counts as given up. The screening length is 2π times the in-plane polarisability. One-electron levels are Kohn–Sham eigenvalues above that method's valence band, aligned by the far atoms with no charge correction. They're among the ten bands on either side of the last filled one, less those that spread over the cell. Without spin or spin–orbit coupling each holds two electrons. HSE06's solid reservoirs have r²SCAN+rVV10's cells, which are scaled to its own minimum unless they hold layers, chains or molecules. In a limit that is rich in one of the host's elements, the monolayer sets the other's, and no further compound is considered. A method in which the monolayer is unstable against its elements has no such limits. Heights count from the bent sheet, and nearest atoms are in Å from the defect's middle, with z along the normal. Moments are Hirshfeld's. A small v is a vacancy.", "notes": ["Pb_Ga(-1) is counted, in r²SCAN+rVV10 and the runs that start from it, with another shape. There: One Pb lies 0.05 Å outwards and 0.30 Å sideways from a site of Ga, with 3 Se at 2.79 (×2) and 3.01 Å and 1 Ga at 2.79 Å. The sheet bends by 0.2 Å across the cell.", "At the charge +2, r²SCAN+rVV10 didn't hold a further hole at the defect.", "In r²SCAN+rVV10 the level to the charge -2 lies well inside the conduction band, and isn't listed."], "host_values": {"lattice_constants_Å": {"HSE06": [3.776], "r²SCAN+rVV10": [3.751], "rev-vdW-DF2": [3.793]}, "bonds_in_HSE06_Å": {"Ga–Ga": [2.46], "Ga–Se": [2.47]}, "band_gap_eV": {"HSE06": 2.85, "screened hybrid": 3.74, "r²SCAN+rVV10": 2.59, "rev-vdW-DF2": 1.86, "r²SCAN+rVV10 with spin–orbit coupling": 2.57, "G₀W₀ from r²SCAN, on HSE06's structure": 3.68}, "valence_band_from_the_vacuum_eV": {"HSE06": -6.31, "screened hybrid": -6.79, "r²SCAN+rVV10": -6.08, "rev-vdW-DF2": -6.02, "r²SCAN+rVV10 with spin–orbit coupling": -6.06}, "static_screening_length_in_r²SCAN+rVV10_Å": 37.5, "carriers_trapped_by_the_perfect_sheet": {"about": "In the same cells and methods, the sheet with no defect was searched for a pair of holes or of electrons that traps itself, from joined atoms and broken bonds, and in HSE06 for a single carrier, from a few distortions. A positive depth means that they are lower trapped than in the band, and a negative one that the state is metastable. No barrier to trapping was calculated, and none of this was checked against a measurement.", "states": [{"carriers": "two electrons", "structure_in_HSE06": "One Ga lies 0.44 Å inwards and 0.91 Å sideways from a site of Ga, with 2 Ga at 2.42 and 2.65 Å and 2 Se at 2.49 Å. From it, that site's other neighbours are 1 Se at 3.48 Å. One Ga lies 0.45 Å inwards and 0.92 Å sideways from a site of Ga, with 2 Ga at 2.42 and 2.65 Å and 2 Se at 2.48 and 2.50 Å. From it, that site's other neighbours are 1 Se at 3.50 Å. Those two sites are 4.51 Å apart.", "transition": "(0/-2)", "below_the_conduction_band_eV": {"HSE06": -0.55, "screened hybrid": -0.11, "r²SCAN+rVV10": -0.57}}, {"carriers": "a hole", "structure_in_HSE06": "No bond is made or broken. The largest moment is 0.08 μB, on Se.", "transition": "(+1/0)", "above_the_valence_band_eV": {"HSE06": -0.27, "screened hybrid": 0.17}}, {"carriers": "two holes", "structure_in_HSE06": "Of the host's atoms, these have drawn apart: Ga–Ga from 2.46 to 4.26 Å.", "transition": "(+2/0)", "above_the_valence_band_eV": {"HSE06": -0.57, "screened hybrid": -0.21, "r²SCAN+rVV10": -0.91}}]}, "formation_energy_eV_per_formula_unit": {"HSE06": -1.42, "r²SCAN+rVV10": -1.26, "rev-vdW-DF2": -1.06}}, "formation_energy_when_neutral_eV": {"from fcc Pb and solid Ga (Cmce)": {"HSE06": 1.97, "r²SCAN+rVV10": 1.91, "rev-vdW-DF2": 1.71, "r²SCAN+rVV10 in the large cell": 1.91}, "on the two limits": "They are lower bounds, since a guest's own compounds with the host's elements may form first, which can raise them by several eV.", "Ga-rich, with Pb from fcc Pb": {"HSE06": 1.97, "r²SCAN+rVV10": 1.91, "rev-vdW-DF2": 1.71}, "Se-rich, with Pb from fcc Pb": {"HSE06": 0.55, "r²SCAN+rVV10": 0.65, "rev-vdW-DF2": 0.65}}, "charge_with_the_Fermi_level_at_mid_gap": {"HSE06": "+1 or 0", "screened hybrid": "+1 or 0", "r²SCAN+rVV10": "0", "rev-vdW-DF2": "+1 or 0"}, "charges_stable_within_the_gap": {"HSE06": [1, 0, -1], "screened hybrid": [1, 0, -1]}, "charge_transition_levels": [{"transition": "(+1/0)", "from_the_vacuum_eV": {"HSE06": -4.87, "screened hybrid": -4.95, "r²SCAN+rVV10": -4.9, "rev-vdW-DF2": -5.1, "r²SCAN+rVV10 with spin–orbit coupling": -4.88, "r²SCAN+rVV10 in the large cell": -4.9}, "above_the_valence_band_eV": {"HSE06": 1.44, "screened hybrid": 1.84, "r²SCAN+rVV10": 1.18, "rev-vdW-DF2": 0.92, "r²SCAN+rVV10 with spin–orbit coupling": 1.18, "r²SCAN+rVV10 in the large cell": 1.18}, "below_the_conduction_band_eV": {"HSE06": 1.4, "screened hybrid": 1.9, "r²SCAN+rVV10": 1.41, "rev-vdW-DF2": 0.94, "r²SCAN+rVV10 with spin–orbit coupling": 1.39, "r²SCAN+rVV10 in the large cell": 1.41}}, {"transition": "(0/-1)", "caution": "Some of these results are doubtful; see the notes after them.", "from_the_vacuum_eV": {"HSE06": -4.29, "screened hybrid": -4.3, "r²SCAN+rVV10": -4.23, "rev-vdW-DF2": -4.46, "r²SCAN+rVV10 with spin–orbit coupling": -4.21, "r²SCAN+rVV10 in the large cell": -4.22}, "above_the_valence_band_eV": {"HSE06": 2.02, "screened hybrid": 2.49, "r²SCAN+rVV10": 1.85, "rev-vdW-DF2": 1.55, "r²SCAN+rVV10 with spin–orbit coupling": 1.85, "r²SCAN+rVV10 in the large cell": 1.86}, "below_the_conduction_band_eV": {"HSE06": 0.83, "screened hybrid": 1.25, "r²SCAN+rVV10": 0.74, "rev-vdW-DF2": 0.31, "r²SCAN+rVV10 with spin–orbit coupling": 0.72, "r²SCAN+rVV10 in the large cell": 0.73}, "notes_on_the_results": {"caution": ["At the charge -1, r²SCAN+rVV10 has another shape or spin than HSE06, and rev-vdW-DF2 starts from that."]}}], "agreement_of_the_methods": "HSE06, r²SCAN+rVV10 and rev-vdW-DF2 agree on the sign of the formation energy from the elements, and span 0.26 eV, or 13% of the largest. HSE06, screened hybrid, r²SCAN+rVV10 and rev-vdW-DF2 agree on its charge at mid-gap, though a level lies close to there. From the vacuum, the 4 functionals' (+1/0) levels span 0.23 eV, or 8% of HSE06's gap. From the vacuum, the 4 functionals' (0/-1) levels span 0.23 eV, or 8% of HSE06's gap.", "states": [{"charge": 1, "method": "HSE06", "net_spin_μB": 0, "structure": "One Pb lies 0.18 Å inwards from a site of Ga, with 3 Se at 2.70 Å and 1 Ga at 2.82 Å.", "Bader_charges_e": ["Pb +0.69"], "one_electron_levels_in_the_gap_eV": {"HSE06": ["2.19: empty, 55% on Se, 30% on Ga, 15% on Pb", "2.80 (×2): empty, 46% on Ga, 40% on Se, 14% on Pb"], "r²SCAN+rVV10 with spin–orbit coupling": ["1.75 (×2): empty", "2.27 (×2): empty", "2.45 (×4): empty"]}, "charge_correction_eV": 0.74, "nearest_atoms": ["Pb 0.00 0.00 1.02", "Se -1.98 -1.14 2.45", "Se 0.00 2.29 2.45", "Se 1.98 -1.14 2.45", "Ga 0.00 0.00 -1.80"]}, {"charge": 0, "method": "HSE06", "net_spin_μB": 1, "structure": "One Pb lies 0.09 Å outwards and 0.07 Å sideways from a site of Ga, with 3 Se at 2.77 (×2) and 2.80 Å and 1 Ga at 2.87 Å.", "largest_moments_μB": ["Ga 0.22", "Pb 0.14", "Se 0.14", "Se 0.09", "Se 0.09", "Se 0.08", "Se 0.07"], "Bader_charges_e": ["Pb +0.69"], "one_electron_levels_in_the_gap_eV": {"HSE06": ["1.38: up, filled, 57% on Se, 28% on Ga, 15% on Pb", "2.16: down, empty, 54% on Se, 31% on Ga, 15% on Pb"], "r²SCAN+rVV10 with spin–orbit coupling": ["1.24: filled", "1.79: empty", "2.41: empty", "2.45: empty", "2.57: empty"]}, "nearest_atoms": ["Pb 0.00 0.00 1.35", "Ga 0.13 0.01 -1.52", "Se 2.17 -1.20 2.57", "Se 0.10 2.47 2.62", "Se -2.11 -1.27 2.69", "Ga -3.74 -0.05 1.33", "Ga -1.79 3.32 1.30", "Ga -1.88 -3.28 1.32", "Ga 2.00 -3.27 1.27", "Ga 3.87 -0.03 1.26", "Ga 1.95 3.32 1.27"]}, {"charge": -1, "method": "HSE06", "net_spin_μB": 0, "structure": "One Pb lies 0.62 Å outwards from a site of Ga, with 3 Se at 2.87 Å and 1 Ga at 2.95 Å. The sheet bends by 0.2 Å across the cell.", "Bader_charges_e": ["Pb +0.72"], "one_electron_levels_in_the_gap_eV": {"HSE06": ["0.04 (×3): filled, 64% on Se, 35% on Ga", "1.20: filled, 60% on Se, 24% on Ga, 15% on Pb"], "r²SCAN+rVV10 with spin–orbit coupling": ["0.05 (×4): filled", "1.18 (×2): filled", "2.54 (×2): empty"]}, "charge_correction_eV": 0.72, "nearest_atoms": ["Pb 0.00 0.00 2.02", "Ga 0.00 0.00 -0.93", "Se -0.01 2.75 2.80", "Se 2.39 -1.38 2.81", "Se -2.39 -1.37 2.80"], "next_states_found": [{"higher_by_eV": {"HSE06": 0.03}, "net_spin_μB": 0, "structure": "One Pb lies 0.20 Å outwards and 0.26 Å sideways from a site of Ga, with 3 Se at 2.79 (×2) and 3.03 Å and 1 Ga at 2.83 Å. The sheet bends by 0.2 Å across the cell."}]}], "run_times": ["r²SCAN+rVV10 single point in our DFT code (48 atoms): 17 s on 4 vCPUs (AMD EPYC).", "r²SCAN+rVV10 rough relaxations of the search, up to eight in turn, in our DFT code, 15 runs (48 atoms): 59 to 3,028 s each on 4 vCPUs (AMD EPYC 9755).", "relaxations with a learned potential, and not DFT (48 atoms): 5 s on one shared H100.", "relaxations with the learned potential PET-MAD, and not DFT (48 atoms): 121 s on 16 vCPUs (Intel Xeon).", "r²SCAN+rVV10 single point in our DFT code, 5 runs (144 atoms): 64 to 253 s each on 16 vCPUs (AMD EPYC, AMD EPYC 9755, Intel Xeon 6975P-C, Intel Xeon Platinum 8488C).", "r²SCAN+rVV10 relaxation in our DFT code, 6 runs (144 atoms): 187 to 612 s each on 16 vCPUs (AMD EPYC 9755, Intel Xeon 6975P-C, Intel Xeon Platinum 8488C).", "HSE06 single point in our DFT code (144 atoms): 14 s on one H200.", "HSE06 relaxation in our DFT code, 10 runs (144 atoms): 15 to 26 s each on one H100.", "HSE06 search for a lower electronic state in our DFT code, 4 runs (144 atoms): 42 to 58 s each on one H100.", "r²SCAN+rVV10 search for a lower electronic state in our DFT code, 4 runs (144 atoms): 316 to 513 s each on 16 vCPUs (AMD EPYC 9755, Intel Xeon 6975P-C).", "screened hybrid single point in our DFT code (144 atoms): 48 s on one H200.", "screened hybrid single point with a search for a lower electronic state in our DFT code, 3 runs (144 atoms): 62 to 138 s each on one H100.", "rev-vdW-DF2 single point in our DFT code (144 atoms): 47 s on 16 vCPUs (AMD EPYC).", "rev-vdW-DF2 relaxation with a search for a lower electronic state in our DFT code, 3 runs (144 atoms): 196 to 475 s each on 16 vCPUs (AMD EPYC 9755, Intel Xeon 6975P-C).", "r²SCAN+rVV10 spin–orbit single point in our DFT code (144 atoms): 16 s on one H200.", "r²SCAN+rVV10 spin–orbit single point with a search for a lower electronic state in our DFT code, 3 runs (144 atoms): 17 to 46 s each on one H100.", "r²SCAN+rVV10 single point in our DFT code (256 atoms): 174 s on 32 vCPUs (AMD EPYC).", "r²SCAN+rVV10 relaxation in our DFT code, 3 runs (256 atoms): 18 to 36 s each on one H100."]}